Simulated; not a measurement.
{"formula": "Ac2Pd2Au", "space_group": "Cmmm", "property": "Mössbauer parameters", "of": {"nucleus": "197Au"}, "method": {"name": "r²SCAN", "program": "dft", "known_error": "Those of linear gold(I) were 11 to 38% too small, and those of square-planar gold(III) up to 1.9 mm/s off, most of all where the measured one is near zero."}, "notes": ["Spin–orbit coupling is left out, which can move the gradients at and beside Au. In our tests it moved some heavy elements' by next to nothing, and Bi's in Bi₂Se₃ by over half.", "The line was fitted to shifts from −1.47 to +2.45 mm/s, so one outside that range may be further off."], "structure": {"cell": {"a": 4.252, "b": 15.07, "c": 4.06}, "sites": [["Ac", "4i", 0, 0.1278, 0], ["Pd", "4j", 0, 0.3104, 0.5], ["Au", "2c", 0.5, 0, 0.5]], "relaxed_in": "r²SCAN", "starting_structure": "a calculated one from the Alexandria database"}, "values": {"sites": {"Au": {"isomer_shift_mm_per_s": null, "quadrupole_splitting_mm_per_s": -3.08, "Vzz_1e21_V_per_m2": -29.0, "asymmetry": 0.06, "Vzz_axis": "along b (towards a neighbouring Pd)"}}}, "ground_state": {"method": "r²SCAN", "program": "dft", "energy_above_hull_meV_per_atom": 2, "magnetic_order": "none"}, "notes_on_the_results": {"notes": ["The parameters are for atoms at rest. Velocities are for the γ ray of 77.3 keV. The splitting has the sign of eQVzz, for the ground level's tabulated quadrupole moment Q of +547 mb (Stone, IAEA, INDC(NDS)-0833, 2021).", "At Au the isomer shift comes out as +5.41 mm/s.", "By Löwdin's projections in the DFT code, Au's d orbitals hold 9.61 electrons, and dxy + dx²−y² − (dxz + dyz)/2 − dz² is +0.03, with z along the axis of Vzz. These counts move charge from anions to cations, so they compare only between sites with like neighbours, and to about 0.03 electron. A positive imbalance makes Vzz more positive, but uneven p orbitals, which aren't counted, often outweigh it.", "The isomer shift is against a source in Pt, from the density at the nucleus by a straight line that is fitted to the measured shifts of 12 sites. It misses those by nearly a fifth of their range, so the shift isn't given as a value."]}, "run_times": {"this_property": ["r²SCAN single point with electric field gradients (5 atoms, 2,940 k-points): 47 s on 4 vCPUs (Intel Xeon).", "r²SCAN single point with electric field gradients on a coarser k-mesh as a check (5 atoms, 1,500 k-points): 74 s on 4 vCPUs (Intel Xeon).", "r²SCAN single point (5 atoms, 672 k-points): 50 s on 4 vCPUs (Intel Xeon).", "Together these used 11 vCPU-minutes."]}}